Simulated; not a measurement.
{"formula": "BiHfIrO6", "space_group": "P-31c", "property": "orbital make-up of the electronic states", "method": {"name": "r²SCAN, with Löwdin's projections of the states", "program": "our DFT code", "known_error": "In our tests on 61 crystals, our DFT code and VASP agreed within 0.05 eV on a centre and 1 point on a share nine times in ten, but another choice of orbitals often changes a share by 10 to 60% of itself, and typically moves a centre by 0.1 eV, or by 0.3 for an early metal's d and 0.7 for a metal's p."}, "notes": ["Our DFT code projects the states on free atoms' orbitals, made orthogonal by Löwdin's method, and our own script averages over energy, so counts and shares are approximate.", "A shell's centre is the mean energy of the middle 80% of its filled states, over all its element's atoms, and its marks are the means around their 10% and 90% points. Its count includes its share of the bonds, so a formally empty shell has one too.", "What a shell has below the lowest energy that is counted, as in the 2s bands of N, O and F, is left out, so its count can be short.", "Energies are from the Fermi level, and states are counted down to −12 eV, or −17 for Bi 6s. A shell may have gaps between its marks, so its centre is a mean and needn't be a level. Weight in a distant band can pull a mark far out, and the centre too.", "Densities of states are of both spins, and are converged to about 5%, except beside narrow peaks and in dips. Those at the Fermi level are averaged over about 0.1 eV, so beside a steep edge they take in its tail.", "The rest of the states lies in shells that aren't named, such as most elements' outer s, or in no orbital, as between the atoms. Most metals' empty p shells aren't projected on, so their neighbours' counts and shares take in part of that weight.", "These states are calculated without spin–orbit coupling, which would split Bi 6p, Hf 5d and Ir 5d.", "The remaining notes are on the crystal's structure and ground state.", "Without a U, r²SCAN can turn an insulating oxide or halide with moments into a metal.", "The magnetic orders were compared without spin–orbit coupling, which is strong on Ir, and can change which is lowest.", "r²SCAN can give a metal moments that are too large, or that the real one lacks, and can choose the wrong order."], "caution": "The crystal's structure or ground state is in some doubt; see the notes after the results.", "values": {"filled_shells": {"Bi 6s": {"electrons_per_atom": 1.8, "centre_eV": -9.03, "lower_mark_eV": -10.7, "upper_mark_eV": -1.7}, "Bi 6p": {"electrons_per_atom": 1.2, "centre_eV": -5.05, "lower_mark_eV": -7.1, "upper_mark_eV": -1.8}, "Hf 5d": {"electrons_per_atom": 1.7, "centre_eV": -4.76, "lower_mark_eV": -6.9, "upper_mark_eV": -2.2}, "Ir 5d": {"electrons_per_atom": 6.4, "centre_eV": -4.5, "lower_mark_eV": -7.0, "upper_mark_eV": -0.5}, "O 2p": {"electrons_per_atom": 4.9, "centre_eV": -3.99, "lower_mark_eV": -6.7, "upper_mark_eV": -1.7}}, "states_at_the_fermi_level_per_eV_per_atom": 0.27, "mean_states_per_eV_per_atom_in_ranges_from_the_fermi_level": {"−1.5 to 0 eV": 0.32, "−0.3 to 0 eV": 0.32, "0 to 0.3 eV": 0.42, "0 to 1.5 eV": 0.15}, "shares_at_the_fermi_level_percent": {"Ir 5d": 54, "O 2p": 38, "Bi 6p": 3, "Hf 5d": 2, "Bi 6s": 1, "the rest": 2}, "states_at_the_fermi_level_per_eV_per_atom_of_its_element": {"Bi 6s": 0.014, "Bi 6p": 0.074, "Hf 5d": 0.05, "Ir 5d": 1.31, "O 2p": 0.16}}, "structure": {"cell": {"a": 5.308, "c": 9.919}, "sites": [["Bi", "2b", 0, 0, 0], ["Hf", "2c", "1/3", "2/3", 0.25], ["Ir", "2d", "2/3", "1/3", 0.25], ["O", "12i", 0.0154, 0.3686, 0.639]], "relaxed_in": "r²SCAN", "starting_structure": "a calculated one from the Alexandria database"}, "ground_state": {"method": "r²SCAN", "program": "our DFT code", "energy_above_hull_meV_per_atom": 107, "magnetic_order": "ferromagnetic"}, "notes_on_the_results": {"notes": ["Within 1.5 eV of the Fermi level the density of states, per eV and atom and averaged over about 0.1 eV, is highest (0.47) at +0.20 eV. It stays above half of that from −1.33 to +0.47 eV. Within 1.5 eV of the Fermi level it is lowest (0.000) at the upper end of that range.", "The remaining notes are on the crystal's structure and ground state.", "The Ir ions lie on a symmetry axis and, by a rough count from the net moment, may have their d level partly filled. Uniform strains that split it led to no clearly lower state, but no run started from a Jahn–Teller distortion that alternates from ion to ion. So r²SCAN could have missed a gap that needs such a distortion, or an order of the orbitals or charges.", "Spin–orbit coupling takes the ground state's density of states at the Fermi level from 0.27 to 0.21 per eV per atom."]}, "run_times": {"this_property": ["Our DFT code, r²SCAN single point with density of states (18 atoms, 256 k-points, 1,372-point k-mesh for the density of states, spin-polarised): 66 s on 16 vCPUs (AMD EPYC)."]}}